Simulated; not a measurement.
{"formula": "Pd3Pb2S2", "space_group": "R-3m", "property": "optical response and colour of a metal", "method": {"name": "r²SCAN", "program": "dft", "known_error": "In our tests on 21 metals, its reflectance near 633 nm missed the measured one by 4 percentage points in the median, but by 19 to 28 in copper, TiN and AuAl₂, and in an earlier test by 38 in VN."}, "notes": ["The spectrum is that of independent particles, without local fields or spin–orbit coupling. The free electrons' damping isn't calculated, but taken as 0.1 eV. The transitions between bands are smeared by 0.1 eV, and their lifetimes, which would smooth peaks and dips, are left out.", "A reflectance is a flat surface's at normal incidence, and the colour is that of its mirror reflection in daylight. They and ε are means over polarisations. The film is free-standing and has that mean ε, and the sunlight is AM1.5G. The sphere is far smaller than the wavelength, and a value for a range is a mean over photon energy.", "The lowest plasmon is taken as the first energy at which ε₁ rises through zero with an ε₂ under 2, or under 5 if that zero is sharp. The strongest peak of energy loss can lie far higher. Over 8 eV ε₁ often grazes zero, so the plasmon can be many eV wide, and another zero could have counted. Its energy hasn't been tested against measurement."], "caution": "The crystal's structure or ground state is in some doubt; see the notes after the results.", "values": {"unscreened_plasma_energy_of_free_electrons_eV": 1.77, "least_unscreened_plasma_energy_over_polarisations_eV": 1.61, "polarisation_of_plasmon_and_onset": "along c", "lowest_plasmon_eV": 14.76, "interband_onset_eV": null, "reflectance_percent": {"450 nm": 48, "550 nm": 46, "633 nm": 47, "650 nm": 49}, "permittivity_at_633_nm": {"ε1": 2.1, "ε2": 16}, "interband_ε2": {"0.5 eV": 45, "0.75 eV": 35, "1 eV": 29, "1.25 eV": 24, "1.5 eV": 23, "2 eV": 15, "3 eV": 12, "5 eV": 6.3}, "colour_CIELAB": {"L*": 74, "a*": 0, "b*": -1, "C*": 1}, "sunlight_absorbed_by_an_opaque_piece_percent": 49, "daylight_through_a_10_nm_film_percent": 29, "width_of_hyperbolic_range_eV": 0.0, "absorption_of_a_small_sphere_in_water_um2_per_um3": {"400 to 700 nm": 15, "700 to 1350 nm": 5.3}, "mean_interband_ε2_from_800_to_2500_nm": 30}, "structure": {"cell": {"a": 6.034, "c": 13.865}, "sites": [["Pd", "9d", 0.5, 0, 0.5], ["Pb", "3a", 0, 0, 0], ["Pb", "3b", 0, 0, 0.5], ["S", "6c", 0, 0, 0.2802]], "relaxed_in": "r²SCAN", "starting_structure": "a calculated one from the Open Quantum Materials Database"}, "ground_state": {"method": "r²SCAN", "program": "dft", "energy_above_hull_meV_per_atom": 9, "magnetic_order": "none"}, "notes_on_the_results": {"notes": ["The free electrons' plasma energy is 1.77 eV (1.6 across c and 2.1 along c). The plasmon is given for light polarised along c, where the crystal conducts best. That polarisation's ε₁ first rises through zero at 0.33 eV, but with an ε₂ of 45 that is too damped to count as a plasmon. The lowest zero that is sharp, or has little loss, is the plasmon at 14.76 eV.", "For light polarised along c, the ε₂ of the transitions between bands is already over 1 at 0.3 eV, the lowest energy that is looked at, so no onset is given. A clear window, in which it stays under 1 just above the plasmon, is looked for only where the plasmon lies under 5 eV.", "At 633 nm, depending on the polarisation, it reflects 50% across c and 43% along c, a contrast of 6 points by the unrounded values.", "The absorption of a small sphere of it in water has no strong, clear peak between 0.5 and 5 eV, but rises to 73 μm² per μm³ by 5 eV. The sphere's plasmon needs ε₁ near −3.5 and a small ε₂.", "From 2.70 eV to 4.07 eV, ε₁ is negative for one polarisation and positive for another, and that is the widest of several such stretches. But to count as hyperbolic it has to be larger in size than ε₂ in both, and no such range is 0.05 eV wide. Within that stretch it comes nearest at 3.72 eV, where ε is −3.3 + 9.8i across c and 2.6 + 11i along c.", "The remaining notes are on the crystal's structure and ground state.", "The crystal lies 9 meV per atom above another structure of this formula, one built by analogy with a form of Pd₃Pb₂Te₂, in space group Pmmn."]}, "run_times": {"this_property": ["r²SCAN single point with independent-particle optics (7 atoms, 484 k-points, 57 empty bands): 17 min on 16 vCPUs (AMD EPYC)."]}}